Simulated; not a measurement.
{"formula": "Zr2V3Ru", "space_group": "P6_3/mmc", "property": "surface energy and work function", "of": {"face": "(0 0 0 1)", "terminations": ["Zr, with Ru at 0.49 Å beneath it as cut", "3 V, with Zr at 1.56 Å beneath it as cut"]}, "method": {"name": "r²SCAN on a slab", "program": "dft", "known_error": "In our r²SCAN tests on four faces of Fe and Ni, work functions were 0.25 to 1.0 eV too low, and Fe's mean surface energy matched measurement; other magnets' are untested."}, "notes": ["The slab was started in the crystal's magnetic order, and no other was tried at the face.", "The surface stress is rough: in our test on one face of a metal, it went from 0.8 to 1.9 N/m with the mesh and the thickness.", "The moments are sizes, for each element's outermost atoms, however deep those lie. Each is within a sphere whose radius is about 0.4 of its atom's shortest bond, so a change in that bond at the face changes the value by that alone.", "The cut breaks 37.2 Zr–V (2.95 to 3.07 Å), 12.4 V–Ru (2.56 Å) and 4.1 Zr–Zr (3.11 Å) bonds per nm², for the two new faces together.", "The slab's two sides differ, so its energy and stress are their means, and any pair of numbers is in the order of the terminations.", "The slab is bare and stoichiometric. A learned potential (PET-OMat) chose its cut and starting positions, from which r²SCAN relaxed it, with its middle held. A reconstruction may have been missed, and no other thickness was tried.", "The remaining notes are on the crystal's structure and ground state.", "A real form can lie above another if it is made at high pressure or temperature. DFT can also misrank two forms, as r²SCAN puts rutile above anatase, and hcp Co above bcc."], "caution": "The crystal's structure or ground state is in some doubt; see the notes after the results.", "structure": {"cell": {"a": 5.286, "c": 8.177}, "sites": [["Zr", "4f", "1/3", "2/3", 0.0597], ["V", "6h", 0.8314, 0.6628, 0.25], ["Ru", "2a", 0, 0, 0]], "relaxed_in": "r²SCAN", "starting_structure": "a calculated one from the Materials Project", "slab": {"atoms": 24, "thickness_A": 16.4, "surface_cell": {"a": 5.29, "b": 5.29, "gamma": 120.0}}}, "values": {"mean_surface_energy_J_per_m2": 2.5, "work_function_eV": [3.23, 4.32], "mean_tensile_surface_stress_averaged_over_directions_N_per_m": 1.0, "outer_atoms_move_out_from_slab_middle_A": [{"Zr": -0.14}, {"V": {"least": -0.12, "greatest": 0.01}}], "moment_within_spheres_of_topmost_atoms_μB": [{"V": 0.08}, {"V": 1.73}], "their_moment_within_spheres_in_the_crystal_μB": [{"V": {"least": 0, "greatest": 0.39}}, {"V": {"least": 0, "greatest": 0.39}}]}, "ground_state": {"method": "r²SCAN", "program": "dft", "energy_above_hull_meV_per_atom": 11, "magnetic_order": "antiferromagnetic", "kind_of_order_is_decided_in_this_method": false}, "notes_on_the_results": {"notes": ["Another cut of this face gives 2.74 J/m², as the mean of its two sides.", "Another cut of this face gives 2.71 J/m².", "The remaining notes are on the crystal's structure and ground state.", "The crystal lies 11 meV per atom above another structure of this formula, one built by analogy with a form of Zr₂V₃Fe, in space group R-3m.", "The magnetic order is undecided, since the lowest states are too close to rank with confidence. DFT often gives a metal weak moments that the real one lacks, so this one's may not be real."]}, "run_times": {"this_property": ["The learned potential PET-OMat, first guess at the structure, which DFT may not use (12 atoms): 10 s on 4 vCPUs (Intel Xeon).", "The learned potential PET-OMat, screening and relaxations of candidate slabs, 3 runs (at most 96 atoms): from 51 s (1 face) to 3.3 min (12 faces) on 16 vCPUs (AMD EPYC), summing to 5.5 min.", "r²SCAN relaxation in a fixed cell, 6 runs (spin-polarised, cell with vacuum): from 2.9 min (36 atoms, 35 k-points, 6 steps) to 13 min (48 atoms, 28 k-points, 16 steps) on 16 vCPUs (AMD EPYC), summing to 43 min.", "r²SCAN single point, 11 runs (spin-polarised): from 51 s (12 atoms, 968 k-points) to 15 min (24 atoms, 528 k-points) on 16 vCPUs (AMD EPYC), summing to 61 min.", "Together these used 29 vCPU-hours.", "These runs were for 6 cuts of its faces together."]}}